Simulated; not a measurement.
{"formula": "CrTeS4", "space_group": "P2/m", "property": "Bader charges", "method": {"name": "r²SCAN+rVV10, with Bader's analysis of the density", "program": "our DFT code", "known_error": "In our tests on over 100 crystals, our DFT code's and VASP's mean charges of an element differed by 0.01 e in the median, and by about 0.3 e at most, in perchlorates, where our DFT code's match a calculation with all the electrons."}, "notes": ["Sites are numbered by element in the order of the structure's list, and are given only where an element's atoms differ by 0.05 e or more.", "A Bader charge is not an oxidation state: in a salt it's usually smaller, and in an alloy it also counts how the atoms share the space.", "Our own script averages the atoms' charges, and gives any maximum of the density on a bond between two like atoms of a non-metal or metalloid to those atoms.", "Electrons between the atoms, as in an electride, count as an atom's unless the density has a maximum there.", "The values leave out spin–orbit coupling.", "The remaining notes are on the crystal's structure and ground state.", "r²SCAN+rVV10 can give a metal moments that are too large, or that the real one lacks, and can choose the wrong order."], "caution": "The crystal's structure or ground state is in some doubt; see the notes after the results.", "structure": {"cell": {"a": 6.225, "b": 3.571, "c": 5.688, "beta": 91.7}, "sites": [["Cr", "1a", 0, 0, 0], ["Te", "1e", 0.5, 0.5, 0], ["S", "2m", 0.3134, 0, 0.2528], ["S", "2n", 0.1441, 0.5, 0.7661]], "relaxed_in": "r²SCAN+rVV10", "starting_structure": "a calculated one from the Alexandria database"}, "values": {"mean_charges_e": {"Cr": 1.41, "Te": 1.35, "S": -0.69}, "charges_of_unlike_sites_e": {"S1": -0.65, "S2": -0.73}, "mean_basin_volumes_Å3": {"Cr": 9.6, "Te": 17.8, "S": 24.8}}, "ground_state": {"method": "r²SCAN+rVV10", "program": "our DFT code", "energy_above_hull_meV_per_atom": 48, "magnetic_order": "antiferromagnetic", "kind_of_order_is_decided_in_this_method": false}, "notes_on_the_results": {"notes": ["The remaining notes are on the crystal's structure and ground state.", "The magnetic order is undecided, since the lowest states are too close to rank with confidence.", "The ground state's bands, in r²SCAN+rVV10, touch or overlap only slightly, and that functional can close a real gap."]}, "run_times": {"this_property": ["Our DFT code, r²SCAN+rVV10 single point with Bader charges (12 atoms, 336 k-points, spin-polarised): 28 s on 16 vCPUs (AMD EPYC)."]}}